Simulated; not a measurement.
{"formula": "CsErZnSe3", "space_group": "Cmcm", "property": "point defect", "of": {"defect": "Mn on Zn's site"}, "method": {"name": "r²SCAN+rVV10 supercell at one k-point, searched from several starting structures in PBEsol, corrected for its size, and set against HSE06's band edges", "program": "VASP 6.6.1, with our DFT code for the band edges and the permittivity, and pydefect 0.10.1 for the correction", "known_error": "Twenty-nine levels of Ti to Cu, nearly all in tetrahedral semiconductors, were 0.2 eV from measured ones on average, but both in gaps of over 3.5 eV were 0.8 too high; formation energies were 0.5 eV off for Schottky and Frenkel pairs, nearly all in halides, and a like calculation of neutral oxygen vacancies was 0.8 eV off."}, "notes": ["Charges from +3 to −3 were calculated, in a supercell of 48 atoms whose images lie 10.0 Å apart. There, at one mean-value k-point, away from Γ, VASP relaxed 39 defect structures with PBEsol, and then, with r²SCAN+rVV10, the best at each charge that the defect held. A relaxation stops, often at its first step in the second functional, once it is predicted to gain under 4 meV more in the first or 8 meV in the second, and that gain is counted. One that runs out of steps may have up to 50 meV left. The size correction (after Kumagai and Oba) uses a static permittivity of 6.7 to 12.3 by axis.", "Where Mn has a partly filled d or f shell, its levels are less sure, since r²SCAN misplaces such a shell.", "The remaining notes are on the crystal's structure and ground state.", "Er is calculated as trivalent, with its 4f electrons held in the core, so their moment and levels are left out. Its PAW file is pslibrary's, regenerated with an added f projector that was set by agreement with VASP.", "The gap in r²SCAN+rVV10 is usually too narrow, but the 4f levels that are left out, above all Pr's and Tb's, can really lie inside a wide gap, and make the real one narrower still."], "caution": "Some of these results are doubtful; see the notes after them.", "values": {"host_band_gap_eV": 3.05, "stable_charges": [1, 0, -1], "transition_levels": [{"charges": "+1/0", "above_valence_band_eV": 0.12, "below_conduction_band_eV": 2.92}, {"charges": "0/-1", "above_valence_band_eV": 2.78, "below_conduction_band_eV": 0.27}], "formation_energy_with_fermi_level_at_valence_band_top_eV": {"+1": -0.1, "0": 0.02, "-1": 2.8, "-2": 6.14}, "formation_energy_with_fermi_level_in_mid_gap_eV": 0.02, "growth_for_these_energies": {"favours_the_defect": "most", "chemical_potentials_from_elements_at_0_K_eV": {"Mn": -2.03, "Zn": -1.84}, "in_equilibrium_with": ["solid CsErMnSe₃ (structure by analogy)"]}, "unpaired_electrons": {"+1": 4, "0": 5, "-1": 4}, "capture_of_a_carrier": {"charge_before": -1, "captures": "hole", "zero_phonon_line_eV": 2.78, "relaxation_energy_eV": 0.37, "mean_phonon_energy_meV": 18, "huang_rhys_factor": null, "classical_barrier_to_nonradiative_capture_eV": null, "emission_peak_if_radiative_eV": 2.4, "emission_width_at_300_K_eV": 0.33}}, "structure": {"cell": {"a": 4.092, "b": 15.799, "c": 10.8}, "sites": [["Cs", "4c", 0, 0.2587, 0.25], ["Er", "4a", 0, 0, 0], ["Zn", "4c", 0, 0.5407, 0.25], ["Se", "4c", 0, 0.946, 0.25], ["Se", "8f", 0, 0.3817, 0.5564]], "relaxed_in": "r²SCAN+rVV10", "starting_structure": "a measured one from the Crystallography Open Database"}, "ground_state": {"method": "r²SCAN+rVV10", "program": "our DFT code", "energy_above_hull_meV_per_atom": 0, "magnetic_order_without_4f_moments": "none"}, "notes_on_the_results": {"notes": ["Aligned by the mean electrostatic potential, HSE06's valence-band top lies 0.29 eV below r²SCAN+rVV10's, and its conduction-band bottom 0.19 eV above r²SCAN+rVV10's, whose gap is 2.57 eV with the supercell's settings. The 4f electrons of Er are held in the core, so any band edge, level or trapping that they would bring is left out. Unless it is said below, a deep level stays put while those edges move, so its depth changes by that edge's shift.", "At a charge of +1, with four unpaired electrons and 94% of the atoms' spin on one Mn, it has 4 Se at 2.40 to 2.48 Å, where Zn had 4 Se at 2.42 to 2.54 Å. At a charge of 0, with five unpaired electrons and 95% of the atoms' spin on one Mn, it has 4 Se at 2.49 to 2.57 Å, where Zn had 4 Se at 2.42 to 2.54 Å. At a charge of −1, with four unpaired electrons and 94% of the atoms' spin on one Mn, it has 4 Se at 2.54 to 2.57 Å, where Zn had 4 Se at 2.42 to 2.54 Å.", "At a charge of −1 the defect can capture a hole from the valence-band top, which frees 2.78 eV. The atoms then move, by 2.8 amu^½ Å in mass-weighted distance, and give 0.37 eV to phonons, so the emission peaks at 2.40 eV. Of that relaxation, 0.16 eV is the correction for the cell's size, mostly for the ions' polarisation beyond it. The motion and its forces are only those within the cell. By the forces that set off that motion, the phonons' mean energy is 18 meV. That makes the band 0.19 eV wide at half its height in the cold, and 0.33 eV at 300 K. The classical barrier to capture and the Huang–Rhys factor are too sensitive to the small forces that were left on the initial structure to be given. Any error in HSE06's gap passes into these energies. Stiff modes rule the phonons' mean energy, so a Huang–Rhys factor made from it would be a lower bound. This isn't the light of a transition within Mn's own d or f shells, which wasn't calculated. In our tests in GaN, this method's emission peaks were 0.15 to 0.9 eV too low.", "With the Fermi level at the valence-band top, the formation energy is 0.99 eV at a charge of +3 and 9.96 eV at −3. By these runs those charges are never stable, and in a larger cell the defect may not keep them.", "Elemental Mn is taken as antiferromagnetic, body-centred cubic δ-Mn. That came out below α-Mn, the real form at room temperature, in the collinear magnetic orders that we calculated. With the Fermi level less than 0.10 eV above the valence-band top, or less than 0.25 eV below the conduction-band bottom, its energy is below zero, so it would form until it had pushed the Fermi level back.", "The level (+1/0) lies inside r²SCAN's own valence band, and would leave the gap if it moved with that edge to HSE06's. Only the nearest neighbours are listed, so longer bonds may be left out. HSE06 often makes so wide a gap too narrow, by a few tenths of an eV or, in the widest, by over 2 eV, so levels may lie further from one edge or both than is given, and one just inside the true gap may be missed. The edges' error also passes into the formation energies of charged states, and of those with a shallow or localised carrier."]}, "run_times": {"this_property": ["Our DFT code, r²SCAN single point, 2 runs (12 atoms): 16 s (48 k-points) and 25 s (120 k-points) on 4 vCPUs (Intel Xeon).", "Our DFT code, r²SCAN single point with band energies (12 atoms, 48 k-points, bands at 49 k-points): 9 s on 16 vCPUs (AMD EPYC).", "Our DFT code, r²SCAN single point with band energies (12 atoms, 48 k-points, bands at 8 k-points): 17 s on 4 vCPUs (Intel Xeon).", "Our DFT code, HSE06 single point with band energies (12 atoms, 48 k-points, bands at 1 k-point): 5.4 min on 16 vCPUs (Intel Xeon).", "Our DFT code, r²SCAN single point with band energies (12 atoms, 81 k-points, bands at 4 k-points): 59 s on 4 vCPUs (Intel Xeon).", "Our DFT code, r²SCAN DFPT Γ-point phonons, permittivity and Born charges with their ground state (12 atoms, 81 k-points, 768-point k-mesh for the field's response in a reduced basis): 32 min on 16 vCPUs (Intel Xeon).", "pydefect, finite-size charge corrections, 42 runs: 1 to 4 s each on 4 vCPUs (AMD EPYC), summing to 1.7 min.", "Its runs, timed or not, include those on the perfect crystal, and any on an element, but not those behind its hull of competing phases."]}}